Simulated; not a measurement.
{"formula": "Ca2Cu2Ga", "space_group": "Immm", "property": "electron–phonon coupling and superconductivity", "method": {"name": "Harmonic phonons and their coupling to the electrons by linear response in r²SCAN, without spin–orbit coupling, and then the isotropic Eliashberg equations, with an assumed μ* of 0.13, the conventional value (arXiv:cond-mat/9604124), which we take at the phonons' root mean square energy", "program": "dft", "known_error": "In our tests on 39 superconductors it gave 0.3 to 5.5 times the measured transition temperature, and typically 1.3 times, on 20 its λ was typically 1.5 times the value inferred from experiment, and a few metals that hardly superconduct, or don't, got transitions of up to 12 K."}, "notes": ["The mesh of phonons stands for a supercell 12 Å wide. The electrons' smearing of 0.4 eV, with which the phonons were calculated, can hide a weak charge-density wave. For the sums over the Fermi surface, the phonons and their coupling were interpolated onto a much denser mesh.", "A transition temperature of zero means that none was found down to 0.1 K."], "values": {"electron_phonon_coupling_lambda": 0.32, "lambda_by_the_element_that_moves": {"Ca": 0.1, "Cu": 0.14, "Ga": 0.08}, "three_lowest_branches_share_of_lambda_percent": 36, "most_strongly_coupled_share_of_the_zone_that_gives_half_of_lambda_percent": 42, "superconducting_temperature_K": 0.0, "superconducting_temperature_at_other_mu_star_K": {"0.10": 0.11, "0.16": 0}, "superconducting_temperature_anisotropic_K": 0.0, "sommerfeld_coefficient_with_phonon_enhancement_mJ_per_K2_per_mol_of_formula_units": 6.2, "states_of_both_spins_at_fermi_level_per_eV_per_atom": 0.4, "plasma_energy_eV": 4.5, "root_mean_square_fermi_speed_1e6_m_per_s": 0.62, "coupling_weighted_logarithmic_mean_phonon_energy_meV": 13, "coupling_weighted_root_mean_square_phonon_energy_meV": 15, "lambda_times_mean_square_phonon_energy_meV2": 76, "phonon_energy_below_which_half_of_lambda_lies_meV": 14, "highest_phonon_energy_meV": 28}, "structure": {"cell": {"a": 4.264, "b": 5.358, "c": 8.969}, "sites": [["Ca", "4i", 0, 0, 0.3058], ["Cu", "4g", 0, 0.2529, 0], ["Ga", "2b", 0, 0.5, 0.5]], "relaxed_in": "r²SCAN", "starting_structure": "a calculated one from the Materials Project"}, "ground_state": {"method": "r²SCAN", "program": "dft", "energy_above_hull_meV_per_atom": 0, "magnetic_order": "none"}, "notes_on_the_results": {"notes": ["With an eighth of the points on the mesh for the Fermi surface, λ comes out 2% higher. The full mesh's density of states is within 3% of the converged one. The phonons' own mesh wasn't refined. At q = (0, 0.5, 0.5) and q = (0.5, 0, 0.5) in the reciprocal axes of the cell that is given, where a distortion would double the primitive cell, the phonons are merely interpolated, so an instability there could be missed."]}, "run_times": {"this_property": ["r²SCAN single point, 2 runs (5 atoms): 5 s (96 k-points) and 16 s (864 k-points) on 4 vCPUs (AMD EPYC).", "r²SCAN relaxation (5 atoms, 432 k-points, 2 steps): 16 s on 4 vCPUs (AMD EPYC).", "r²SCAN DFPT electron–phonon coupling with its ground state, Boltzmann resistivity and Eliashberg equations (5 atoms, 432 k-points, 16-point q-mesh, 8,192-point fine k- and q-mesh): 57 min on 60 vCPUs (Intel Xeon).", "Together these used 57 vCPU-hours."]}}